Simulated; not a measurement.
{"formula": "Rb2CaHg2Se4", "space_group": "C2/m", "property": "Bader charges", "method": {"name": "r²SCAN+rVV10, with Bader's analysis of the density", "program": "our DFT code", "known_error": "In our tests on over 100 crystals, our DFT code's and VASP's mean charges of an element differed by 0.01 e in the median, and by about 0.3 e at most, in perchlorates, where our DFT code's match a calculation with all the electrons."}, "notes": ["Sites are numbered by element in the order of the structure's list, and are given only where an element's atoms differ by 0.05 e or more.", "A Bader charge is not an oxidation state: in a salt it's usually smaller, and in an alloy it also counts how the atoms share the space.", "Our own script averages the atoms' charges, and gives any maximum of the density on a bond between two like atoms of a non-metal or metalloid to those atoms.", "The values leave out spin–orbit coupling.", "The remaining notes are on the crystal's structure and ground state.", "The gap in r²SCAN+rVV10 is typically 20 to 30% too narrow, by our tests.", "With spin–orbit coupling a gap in r²SCAN+rVV10 is usually too narrow, so it needn't be nearer the real one than the gap without."], "values": {"mean_charges_e": {"Rb": 0.81, "Ca": 1.5, "Hg": 0.3, "Se": -0.93}, "charges_of_unlike_sites_e": {"Se1": -0.8, "Se2": -1.06}, "mean_basin_volumes_Å3": {"Rb": 28.5, "Ca": 14.0, "Hg": 24.7, "Se": 36.7}}, "structure": {"cell": {"a": 16.236, "b": 4.316, "c": 8.072, "beta": 108.82}, "sites": [["Rb", "4i", 0.1258, 0, 0.5594], ["Ca", "2a", 0, 0, 0], ["Hg", "4i", 0.3353, 0, 0.0163], ["Se", "4i", 0.2057, 0, 0.1949], ["Se", "4i", 0.489, 0, 0.2434]], "relaxed_in": "r²SCAN+rVV10", "starting_structure": "a calculated one from the Alexandria database"}, "ground_state": {"method": "r²SCAN+rVV10", "program": "our DFT code", "energy_above_hull_meV_per_atom": 16, "magnetic_order": "none"}, "run_times": {"this_property": ["Our DFT code, r²SCAN+rVV10 single point with Bader charges (9 atoms, 160 k-points): 14 s on 16 vCPUs (Intel Xeon)."]}}